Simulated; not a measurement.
{"formula": "Ba8Bi4H2O", "space_group": "I4/mmm", "property": "Bader charges", "method": {"name": "r²SCAN+rVV10, with Bader's analysis of the density", "program": "our DFT code", "known_error": "In our tests on over 100 crystals, our DFT code's and VASP's mean charges of an element differed by 0.01 e in the median, and by about 0.3 e at most, in perchlorates, where our DFT code's match a calculation with all the electrons."}, "notes": ["Sites are numbered by element in the order of the structure's list, and are given only where an element's atoms differ by 0.05 e or more.", "A Bader charge is not an oxidation state: in a salt it's usually smaller, and in an alloy it also counts how the atoms share the space.", "Our own script averages the atoms' charges, and gives any maximum of the density on a bond between two like atoms of a non-metal or metalloid to those atoms.", "The values leave out spin–orbit coupling.", "The remaining notes are on the crystal's structure and ground state.", "The ground state's two gaps alone don't show whether spin–orbit coupling has inverted the bands.", "Without spin–orbit coupling, the gap in r²SCAN+rVV10 of a compound of Pb, Bi or Po can be far wider than the real one, as it is in PbTe and Bi₂Te₃.", "With spin–orbit coupling a gap in r²SCAN+rVV10 is usually too narrow, unless the bands are inverted, so it needn't be nearer the real one than the gap without."], "values": {"mean_charges_e": {"Ba": 1.29, "Bi": -1.84, "O": -1.48, "H": -0.74}, "charges_of_unlike_sites_e": {"Ba1": 1.28, "Ba2": 1.25, "Ba3": 1.31, "Ba4": 1.31}, "mean_basin_volumes_Å3": {"Ba": 29.9, "Bi": 60.4, "O": 17.4, "H": 11.6}}, "structure": {"cell": {"a": 5.225, "c": 38.235}, "sites": [["Ba", "4c", 0, 0.5, 0], ["Ba", "4d", 0, 0.5, 0.25], ["Ba", "4e", 0, 0, 0.084], ["Ba", "4e", 0, 0, 0.3403], ["Bi", "4e", 0, 0, 0.1795], ["Bi", "4e", 0, 0, 0.4328], ["O", "2a", 0, 0, 0], ["H", "4e", 0, 0, 0.271]], "relaxed_in": "r²SCAN+rVV10", "starting_structure": "a calculated one from the Materials Project"}, "ground_state": {"method": "r²SCAN+rVV10", "program": "our DFT code", "energy_above_hull_meV_per_atom": 6, "magnetic_order": "none"}, "run_times": {"this_property": ["Our DFT code, r²SCAN+rVV10 single point with Bader charges (15 atoms, 81 k-points): 60 s on 4 vCPUs (AMD EPYC)."]}}